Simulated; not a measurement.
{"material": "amorphous SiO₂/largely crystalline HfO₂ with an oxide layer of 75% Mg and 25% Pr", "family": "dipole layers between amorphous silica and largely crystalline hafnia", "design": {"dopant": "Mg", "codopant": "Pr", "share": 25}, "added_cations_1e14_per_cm2": {"Mg": 5.44, "Pr": 1.81}, "method": "Learned potentials made this structure. NEP89 quenched the two films, and PET-MAD relaxed them, and then, with every mass set to 25 u, melted the middle of the stack at 5000 K, held it at 3200 K for 4.5 ps, cooled it to 1400 K in 9 ps and then to 100 K, and relaxed it. r²SCAN in our DFT code at 500 eV (PAW, Γ point, dipole correction) then relaxed it for up to 12 steps, towards 0.12 eV/Å. Atoms tagged 0 stayed where the potentials put them, and those tagged 2 moved as one body. The undoped stacks' and crystalline oxides' values were calculated beforehand in our DFT code, with the same PAW files. A threshold shift is the vacuum step of a blank, which is the same stack with a layer of HfO₂, less this stack's. The learned potential is poor for open 4f shells, so it melted La in place of Pr, and only the DFT relaxation tells the two apart. There Pr is trivalent, with its 4f electrons held in the core, so their levels are left out of the gap.", "check_against_measurements": "This method missed its check: for six elements, differences between mean shifts were 0.32 V off, where 0.25 was allowed and predicting no change gives 0.44. That supports a large change's direction, and not its size. The other quantities are unchecked. No measured shift was compared for Pr.", "limits": "There is no silicon channel, gate metal or fixed charge, and the layer was put at the interface by hand. The potentials have no explicit long-range electrostatics. PET-MAD's energies favour large dipoles more than r²SCAN's do, so it probably exaggerates differences between layers. The slab's free faces can set its gap. The melt's height is fixed by an assumed volume for each oxide, which the added thickness mostly repeats.", "note": "This is one small glass. Its step scatters from glass to glass by 0.6 to 1.2 V, depending on the layer, so only the mean of many is a prediction. A state's shares are as our DFT code divides it among the atoms, and another division would give other shares.", "caution": "Some of these results are doubtful; see the notes after them.", "zero_of_the_shifts": "The blank only adds HfO₂ to HfO₂, which should shift nothing, yet its vacuum step lies 0.26 ± 0.05 V from that of the stack with no layer, for an unknown cause. So the zero of these shifts is unsure by about that much, and those from the blank were mostly more negative than the measured ones.", "threshold_shift_of_all_cells_V": {"mean": -0.412, "standard_error": 0.072, "cells": 128, "mean_from_the_stack_with_no_layer": -0.147}, "r2SCAN": {"vacuum_step_hafnia_less_silica_eV": -0.408, "slab_gap_eV": 4.367, "highest_filled_state_shares": {"O": 0.95, "Si": 0.0, "Hf": 0.05, "Mg": 0.0, "Pr": 0.0}, "lowest_empty_state_shares": {"O": 0.66, "Si": 0.18, "Hf": 0.02, "Mg": 0.12, "Pr": 0.03}, "threshold_shift_V": -1.269, "largest_force_left_eV_per_angstrom": 0.059, "dopants": {"Mg": {"effective_coordination_number": 3.86, "oxygen_bond_angstrom": 1.993, "share_of_its_oxygens_on_Si": 0.58, "share_of_its_oxygens_on_Hf": 0.53}, "Pr": {"effective_coordination_number": 5.04, "oxygen_bond_angstrom": 2.426, "share_of_its_oxygens_on_Si": 0.42, "share_of_its_oxygens_on_Hf": 0.5}}, "Si_O_Si_bridges": 42, "oxygens_on_one_Si": 12, "O_O_bonds": 0}, "structure_from_the_learned_potentials": {"cell_angstrom": [10.5, 10.5, 29.0], "elements": "O O O O Si O O Si Si Si O O Si O O O O Si Si O O O O O Si Si O Si O O O O O Si Si Si O Si Si Si Si O O O O O O Si O O O O O O O O O O Si Si Si O O Si O O Si O O O Si O O O Hf O O Hf O O O Hf O O Hf O Hf Hf O O O O Hf Hf Hf O O O Hf Hf O O O O O O O Hf Hf Hf Hf O O Hf Hf O O O O Hf O O Hf Hf O Hf O Hf O O O Hf O O O O O O Hf O O O O O O Mg O O O Pr Mg O Mg O O Pr O Mg Mg O Mg", "tags": "01001011111001110110111010011010100000000111001001101010000100000110111021211212122221222112111221122222221111111222111112112112121212122222121111111111111111111", "positions_angstrom": [[6.782, 2.084, 7.718], [7.108, 6.531, 10.571], [2.41, 1.189, 8.515], [6.141, 0.869, 5.478], [10.469, 5.357, 14.781], [6.708, 7.78, 6.747], [5.121, 7.83, 11.98], [10.358, 0.874, 11.71], [10.364, 5.076, 10.058], [1.901, 7.345, 14.232], [2.344, 6.486, 12.848], [4.824, 8.987, 5.599], [7.979, 6.825, 7.165], [5.066, 2.382, 12.083], [4.67, 5.815, 10.394], [9.787, 6.538, 10.55], [10.348, 5.186, 8.4], [2.399, 0.354, 9.907], [8.451, 7.312, 10.104], [9.706, 1.882, 8.12], [1.269, 0.762, 10.959], [9.248, 0.998, 10.516], [9.486, 3.915, 10.677], [5.014, 4.557, 7.915], [4.647, 2.064, 10.546], [10.426, 5.354, 6.785], [1.465, 5.712, 6.333], [1.842, 4.998, 12.383], [2.205, 9.31, 9.51], [2.702, 5.34, 8.61], [1.352, 4.981, 10.841], [10.083, 3.88, 6.228], [2.937, 3.827, 12.712], [9.359, 0.531, 8.955], [7.016, 2.098, 6.105], [4.957, 0.007, 6.206], [5.346, 5.989, 5.656], [6.513, 0.741, 8.575], [1.21, 9.049, 8.238], [5.143, 7.518, 6.266], [9.977, 2.309, 6.574], [7.219, 0.014, 12.357], [9.925, 10.003, 12.535], [10.412, 1.945, 12.869], [9.336, 6.486, 6.289], [7.905, 10.429, 8.594], [3.79, 0.7, 10.623], [2.366, 6.455, 7.483], [0.948, 1.643, 6.239], [2.059, 8.925, 14.093], [6.107, 1.442, 10.022], [7.331, 5.355, 7.354], [7.99, 8.4, 13.569], [8.602, 1.874, 5.765], [4.018, 3.337, 9.841], [1.222, 7.476, 8.029], [6.362, 3.542, 5.705], [3.753, 7.246, 7.129], [2.174, 0.802, 6.919], [5.743, 6.455, 11.458], [5.979, 4.816, 6.635], [10.334, 9.829, 8.514], [5.356, 10.391, 7.804], [4.13, 4.898, 9.231], [1.809, 9.721, 6.891], [0.514, 4.685, 13.324], [4.004, 2.76, 13.365], [3.577, 0.885, 6.099], [8.425, 8.731, 10.873], [4.998, 3.44, 14.428], [8.401, 9.365, 12.37], [8.545, 7.534, 8.484], [7.611, 5.645, 21.695], [9.311, 4.22, 19.185], [2.359, 6.764, 21.992], [2.372, 6.9, 19.97], [0.36, 6.941, 14.617], [9.361, 1.513, 21.993], [2.671, 9.3, 19.102], [7.609, 8.172, 21.503], [7.644, 1.84, 17.892], [4.109, 4.181, 23.092], [4.101, 2.924, 21.509], [5.859, 8.137, 23.455], [2.359, 1.516, 21.993], [5.646, 0.589, 16.258], [5.861, 6.763, 21.987], [4.108, 9.43, 23.09], [2.362, 5.33, 23.522], [0.55, 1.887, 17.793], [7.844, 9.728, 18.193], [0.606, 8.171, 21.506], [7.486, 8.034, 19.308], [2.136, 0.506, 18.238], [3.987, 3.231, 19.191], [5.862, 5.329, 23.515], [0.607, 2.922, 21.511], [5.524, 9.263, 18.938], [6.02, 0.544, 18.216], [5.86, 1.514, 21.992], [9.36, 2.886, 23.464], [2.357, 8.138, 23.461], [5.859, 0.078, 23.518], [2.36, 0.08, 23.519], [4.109, 0.399, 21.7], [7.609, 2.921, 21.508], [5.927, 4.215, 19.042], [6.885, 4.568, 14.377], [7.653, 3.147, 19.432], [0.476, 3.171, 19.393], [4.094, 7.877, 19.385], [4.14, 6.686, 17.759], [7.266, 6.998, 17.632], [0.609, 9.426, 23.09], [7.61, 9.426, 23.089], [9.36, 0.076, 23.52], [2.151, 4.259, 18.844], [0.296, 9.875, 18.55], [5.879, 6.906, 19.923], [9.348, 0.624, 17.838], [9.363, 7.373, 19.766], [7.61, 0.396, 21.701], [2.383, 5.585, 17.068], [5.837, 5.526, 17.321], [9.359, 8.135, 23.458], [0.775, 8.024, 19.278], [0.887, 4.73, 15.954], [7.611, 4.18, 23.088], [5.909, 1.746, 19.885], [9.359, 5.329, 23.517], [4.084, 4.171, 17.202], [0.61, 4.178, 23.095], [2.316, 1.851, 19.857], [5.858, 2.889, 23.46], [4.101, 1.621, 18.016], [0.61, 0.395, 21.7], [0.612, 5.644, 21.702], [2.358, 2.888, 23.465], [9.362, 6.762, 21.988], [4.101, 8.174, 21.506], [9.363, 1.701, 19.868], [4.109, 5.647, 21.701], [9.438, 0.027, 15.966], [1.136, 6.969, 17.684], [2.971, 6.648, 15.271], [5.667, 9.417, 12.768], [3.408, 1.392, 13.968], [6.661, 3.964, 16.309], [5.868, 5.586, 12.825], [7.213, 8.593, 15.708], [7.103, 1.873, 11.91], [7.658, 3.229, 13.096], [5.095, 2.655, 16.233], [2.442, 0.122, 16.349], [8.889, 5.098, 14.667], [0.825, 0.315, 14.694], [6.062, 6.331, 15.388], [4.711, 6.989, 14.088], [9.471, 3.65, 12.584], [5.183, 8.933, 14.552], [4.035, 10.368, 15.226]]}, "structure_after_r2SCAN": {"cell_angstrom": [10.5, 10.5, 29.0], "elements": "O O O O Si O O Si Si Si O O Si O O O O Si Si O O O O O Si Si O Si O O O O O Si Si Si O Si Si Si Si O O O O O O Si O O O O O O O O O O Si Si Si O O Si O O Si O O O Si O O O Hf O O Hf O O O Hf O O Hf O Hf Hf O O O O Hf Hf Hf O O O Hf Hf O O O O O O O Hf Hf Hf Hf O O Hf Hf O O O O Hf O O Hf Hf O Hf O Hf O O O Hf O O O O O O Hf O O O O O O Mg O O O Pr Mg O Mg O O Pr O Mg Mg O Mg", "tags": "01001011111001110110111010011010100000000111001001101010000100000110111021211212122221222112111221122222221111111222111112112112121212122222121111111111111111111", "positions_angstrom": [[6.782, 2.084, 7.718], [7.126, 6.571, 10.508], [2.41, 1.189, 8.515], [6.141, 0.869, 5.478], [10.57, 5.596, 14.686], [6.708, 7.78, 6.747], [5.182, 8.037, 11.775], [10.363, 0.99, 11.666], [10.343, 5.092, 10.054], [1.969, 7.554, 13.972], [2.362, 6.643, 12.62], [4.824, 8.987, 5.599], [7.979, 6.825, 7.165], [5.128, 2.433, 12.06], [4.679, 5.87, 10.342], [9.81, 6.573, 10.542], [10.348, 5.186, 8.4], [2.406, 0.372, 9.914], [8.478, 7.357, 10.106], [9.706, 1.882, 8.12], [1.285, 0.862, 10.934], [9.246, 1.068, 10.486], [9.447, 3.966, 10.706], [5.014, 4.557, 7.915], [4.67, 2.076, 10.546], [10.426, 5.354, 6.785], [1.465, 5.712, 6.333], [1.894, 5.121, 12.284], [2.196, 9.329, 9.519], [2.702, 5.34, 8.61], [1.344, 4.98, 10.775], [10.083, 3.88, 6.228], [3.05, 4.009, 12.572], [9.359, 0.531, 8.955], [7.016, 2.098, 6.105], [4.957, 0.007, 6.206], [5.346, 5.989, 5.656], [6.513, 0.741, 8.575], [1.21, 9.049, 8.238], [5.143, 7.518, 6.266], [9.977, 2.309, 6.574], [7.271, 0.112, 12.324], [9.964, 10.12, 12.486], [10.425, 2.075, 12.813], [9.336, 6.486, 6.289], [7.905, 10.429, 8.594], [3.808, 0.704, 10.648], [2.366, 6.455, 7.483], [0.948, 1.643, 6.239], [2.12, 9.126, 13.779], [6.106, 1.438, 10.013], [7.331, 5.355, 7.354], [8.144, 8.498, 13.578], [8.602, 1.874, 5.765], [4.027, 3.341, 9.839], [1.222, 7.476, 8.029], [6.362, 3.542, 5.705], [3.753, 7.246, 7.129], [2.174, 0.802, 6.919], [5.743, 6.601, 11.362], [5.979, 4.816, 6.635], [10.334, 9.829, 8.514], [5.356, 10.391, 7.804], [4.13, 4.898, 9.231], [1.809, 9.721, 6.891], [0.644, 4.793, 13.308], [4.072, 2.965, 13.294], [3.577, 0.885, 6.099], [8.46, 8.781, 10.864], [5.06, 3.672, 14.334], [8.448, 9.449, 12.354], [8.545, 7.534, 8.484], [7.735, 6.142, 21.497], [9.425, 4.678, 18.939], [2.483, 7.261, 21.794], [2.495, 7.367, 19.763], [0.439, 7.159, 14.393], [9.485, 2.009, 21.795], [2.795, 9.78, 18.947], [7.733, 8.668, 21.305], [7.766, 2.274, 17.7], [4.233, 4.677, 22.894], [4.225, 3.42, 21.311], [5.984, 8.633, 23.257], [2.483, 2.012, 21.795], [5.805, 0.832, 16.122], [5.985, 7.259, 21.789], [4.233, 9.926, 22.892], [2.486, 5.827, 23.324], [0.67, 2.338, 17.594], [7.978, 10.187, 18.032], [0.73, 8.667, 21.308], [7.605, 8.495, 19.126], [2.237, 0.952, 18.056], [4.106, 3.68, 19.032], [5.987, 5.825, 23.318], [0.732, 3.418, 21.313], [5.685, 9.727, 18.859], [6.171, 0.969, 18.075], [5.984, 2.01, 21.794], [9.484, 3.382, 23.266], [2.481, 8.634, 23.263], [5.984, 0.574, 23.32], [2.485, 0.576, 23.322], [4.233, 0.895, 21.502], [7.733, 3.417, 21.31], [6.048, 4.679, 18.896], [6.956, 4.857, 14.297], [7.781, 3.604, 19.228], [0.581, 3.631, 19.187], [4.21, 8.352, 19.202], [4.25, 7.196, 17.54], [7.358, 7.495, 17.434], [0.733, 9.923, 22.892], [7.734, 9.922, 22.891], [9.484, 0.572, 23.322], [2.258, 4.732, 18.702], [0.415, 10.352, 18.385], [5.992, 7.352, 19.715], [9.476, 1.074, 17.617], [9.488, 7.839, 19.572], [7.734, 0.893, 21.504], [2.48, 6.036, 16.943], [5.93, 5.995, 17.192], [9.483, 8.631, 23.26], [0.892, 8.498, 19.084], [0.965, 5.094, 15.927], [7.735, 4.676, 22.89], [6.015, 2.219, 19.694], [9.483, 5.825, 23.32], [4.184, 4.653, 17.08], [0.734, 4.674, 22.897], [2.461, 2.316, 19.652], [5.983, 3.385, 23.262], [4.257, 2.086, 17.792], [0.734, 0.891, 21.502], [0.736, 6.14, 21.504], [2.482, 3.384, 23.267], [9.486, 7.258, 21.79], [4.225, 8.67, 21.308], [9.482, 2.181, 19.674], [4.233, 6.144, 21.503], [9.555, 0.402, 15.784], [1.255, 7.483, 17.463], [3.053, 6.923, 15.041], [5.53, 9.712, 12.506], [3.406, 1.632, 13.887], [6.724, 4.346, 16.224], [5.861, 5.813, 12.767], [7.243, 9.072, 15.578], [7.196, 2.011, 11.919], [7.662, 3.42, 13.08], [5.155, 3.074, 16.17], [2.546, 0.42, 16.207], [9.002, 5.27, 14.529], [0.976, 0.494, 14.507], [6.17, 6.674, 15.255], [4.825, 7.305, 13.984], [9.504, 3.818, 12.651], [5.218, 9.263, 14.339], [4.172, 10.7, 15.145]]}, "notes_on_the_results": {"known_limit": "Where our DFT code holds a lanthanide's 4f shell in the core, it uses pslibrary's PAW files with an added f projector. That projector was set by agreement with VASP, so a repeat in VASP isn't wholly independent. "}, "run_times": ["melt and quench of 2 cells with the learned potential PET-MAD, 64 runs (161 atoms): 2,188 to 4,863 s each on 4 vCPUs (AMD EPYC, Intel Xeon).", "r²SCAN relaxation in our DFT code, 128 runs (161 atoms): 121 to 919 s each on 16 vCPUs (AMD EPYC, Intel Xeon).", "HSE06 single point in our DFT code, 4 runs (161 atoms): 596 to 662 s each on 16 vCPUs (AMD EPYC)."]}